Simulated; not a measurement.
{"formula": "K3Cd2SbO6", "space_group": "C2/m", "property": "point defect", "of": {"defect": "Mn on Sb's site"}, "method": {"name": "DD-RSH-CAM supercell at one k-point, with the atoms held where r²SCAN left them after a search in PBEsol, and corrected for its size", "program": "VASP 6.6.1, with our DFT code for the band gap and the permittivities, and pydefect 0.10.1 for the correction", "known_error": "Only four levels of V to Ni in semiconductors were checked, which were 0.5 eV from measured ones on average and up to 1.2."}, "notes": ["Charges from +3 to −2 were calculated, in a supercell of 60 atoms whose images lie 9.8 Å apart. There, at one mean-value k-point, away from Γ, VASP relaxed 34 defect structures with PBEsol, and then, with r²SCAN, the best at each charge that the defect held. A relaxation stops, often at its first step in the second functional, once it is predicted to gain under 4 meV more in the first or 8 meV in the second, and that gain is counted. One that runs out of steps may have up to 50 meV left. The size correction (after Kumagai and Oba) uses a static permittivity of 7.8 to 11.8 by axis.", "Where Mn has a partly filled d or f shell, its levels are less sure, since its structures and spins come from semilocal functionals, and a hybrid too can misplace such a shell.", "Only the nearest neighbours are listed, so longer bonds may be left out.", "The remaining notes are on the crystal's structure and ground state.", "The gap of an oxide of Zn, Cd, In or tetravalent Sn in r²SCAN is often half the real one."], "caution": "Some of these results are doubtful; see the notes after them.", "structure": {"cell": {"a": 5.797, "b": 10.029, "c": 6.353, "beta": 107.64}, "sites": [["K", "2a", 0, 0, 0], ["K", "4g", 0, 0.324, 0], ["Cd", "4h", 0, 0.1659, 0.5], ["Sb", "2d", 0, 0.5, 0.5], ["O", "4i", 0.2735, 0, 0.6895], ["O", "8j", 0.2084, 0.3542, 0.6859]], "relaxed_in": "r²SCAN", "starting_structure": "a calculated one from the Alexandria database"}, "values": {"host_band_gap_eV": 4.9, "stable_charges": [2, 1, 0, -1], "transition_levels": [{"charges": "+2/+1", "above_valence_band_eV": 0.54, "below_conduction_band_eV": 4.36}, {"charges": "+1/0", "above_valence_band_eV": 1.59, "below_conduction_band_eV": 3.31}, {"charges": "0/-1", "above_valence_band_eV": 2.03, "below_conduction_band_eV": 2.87}]}, "ground_state": {"method": "r²SCAN", "program": "our DFT code", "energy_above_hull_meV_per_atom": 0, "magnetic_order": "none"}, "notes_on_the_results": {"notes": ["VASP then ran DD-RSH-CAM on five of the defect's structures and on the perfect cell, with the atoms held. Those are the states that were stable in r²SCAN or might become so, with any other spin that lay lowest in PBEsol but that neither of the two could hold, and the hybrid hasn't tested any other charge. The valence-band top is the perfect cell's highest level, moved by r²SCAN's step from its k-point to the true top, and the gap of 4.9 eV is DD-RSH-CAM's by our DFT code. These values leave out spin–orbit coupling, which hardly changes the ground state's gap. DD-RSH-CAM's share of exact exchange falls from 100% at short range to 28% at long range, which is the inverse of the crystal's electronic permittivity, and is half way between at 0.3 Å.", "As the Fermi level rises through the gap, the defect's charge goes from +2 to +1, then 0, then −1. (+2/+1) lies 0.54 eV above the valence-band top and 4.36 eV below the conduction-band bottom. (+1/0) lies 1.59 eV above the valence-band top and 3.31 eV below the conduction-band bottom. (0/−1) lies 2.03 eV above the valence-band top and 2.87 eV below the conduction-band bottom.", "Counting from the valence-band top, the study from r²SCAN's energies, in HSE06's gap of 3.3 eV, has (+1/0) at 0.80 eV; (0/−1) at 1.32 eV. That puts (+1/0) 2.52 eV and (0/−1) 2.01 eV below HSE06's conduction-band bottom.", "At a charge of +2, with four unpaired electrons and 50% of the atoms' spin on one Mn, it has 6 O at 1.91 to 1.94 Å, where Sb had 6 O at 2.03 Å. At a charge of +1, with five unpaired electrons and 59% of the atoms' spin on one Mn, it has 6 O at 1.93 Å, where Sb had 6 O at 2.03 Å. At a charge of 0, with four unpaired electrons and 69% of the atoms' spin on one Mn, it has 6 O at 1.95 Å, where Sb had 6 O at 2.03 Å. At a charge of −1, with three unpaired electrons and 83% of the atoms' spin on one Mn, it has 6 O at 1.97 Å, where Sb had 6 O at 2.03 Å.", "In DD-RSH-CAM some of the charge is in a band at a charge of −2, so that state is left out.", "At a charge of +2, DD-RSH-CAM leaves a force of 3.1 eV/Å, net of any in the perfect cell, on an atom, so that state might gain up to some tenths of an eV by relaxing.", "In r²SCAN another spin lay about as low at a charge of +1 and 0. The hybrid may not have been run with that spin, so such a charge may be more stable than it seems here.", "In the study in r²SCAN, the last hole at a charge of +2 is bound hardly more deeply, if at all, than one that traps itself in the perfect crystal, which gains 0.38 eV with its self-interaction avoided. So it may belong or pass to the host, and that charge may not be stable. In our tests on nine oxides of Zn, Cd or main-group metals, DD-RSH-CAM's gap was always wider than the measured one, by 0.7 eV on average. So this gap may be too wide, and levels may lie nearer one edge or both than is given."]}, "run_times": {"this_property": ["Our DFT code, r²SCAN DFPT permittivity and Born charges with their ground state (12 atoms, 100 k-points, further k-points of its own for the field's response): 4 s on one H100 GPU.", "Our DFT code, RPA@r²SCAN dielectric matrix at one q-point with its ground state (12 atoms, 3 k-points, 734 empty bands, 150 eV screening cutoff): 14 s on 16 vCPUs (Intel Xeon).", "Our DFT code, DD-RSH-CAM single point (12 atoms, 63 k-points): 3.6 min on 16 vCPUs (Intel Xeon).", "Our DFT code, DD-RSH-CAM's screened stand-in single point with band energies (12 atoms, 63 k-points, bands at 4 k-points): 76 s on 16 vCPUs (Intel Xeon).", "Our DFT code, r²SCAN single point (12 atoms, 60 k-points): 20 s on 4 vCPUs (Intel Xeon Platinum 8259CL).", "Our DFT code, HSE06 single point with band energies (12 atoms, 63 k-points, bands at 4 k-points): 2.4 min on 16 vCPUs (Intel Xeon).", "Our DFT code, r²SCAN single point with band energies (12 atoms, 5×5×5 k-mesh, bands at 4 k-points): 20 s on 4 vCPUs (Intel Xeon).", "Our DFT code, r²SCAN DFPT Γ-point phonons, permittivity and Born charges with their ground state (12 atoms, 100 k-points, further k-points of its own for the field's response): 39 s on 16 vCPUs (Intel Xeon).", "pydefect, finite-size charge corrections, 43 runs: 1 to 3 s each on 4 vCPUs (AMD EPYC), summing to 1.7 min.", "Its runs, timed or not, include those on the perfect crystal, and the semilocal search for the defect's structures."]}}